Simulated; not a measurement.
{"formula": "Na2CrO4·4H2O", "space_group": "P2_1/c", "property": "electric field gradients and quadrupole couplings", "method": {"name": "r²SCAN", "program": "dft", "known_error": "In our tests on 74 crystals, 83 quadrupole couplings of various elements lay typically 10% from the measured ones, and within 25% four times in five, though small ones can be far off."}, "notes": ["The gradients are for atoms at rest. Vzz is the tensor's principal value of largest size. A coupling is the size of eQVzz/h, for the isotope's tabulated quadrupole moment Q (Stone, IAEA, INDC(NDS)-0833, 2021). A site's number counts its element's sites in the structure's order.", "Our tests had no ²H. Where water or a CH₃, NH₃ or NH₄ group turns, a measured coupling is an average, and can be far smaller.", "The remaining notes are on the crystal's structure and ground state.", "In a chromate or an alkali metal's vanadate, the gap in r²SCAN can be too wide, as four were by 15 to 23% in our tests."], "caution": "Some of these results are doubtful; see the notes after them.", "structure": {"cell": {"a": 6.145, "b": 11.049, "c": 12.09, "beta": 104.83}, "sites": [["Na", "4e", 0.0218, 0.1777, 0.389], ["Na", "4e", 0.2509, 0.0731, 0.0028], ["Cr", "4e", 0.2367, 0.6017, 0.761], ["O", "4e", 0.1236, 0.5704, 0.6272], ["O", "4e", 0.1461, 0.2435, 0.5806], ["O", "4e", 0.1541, 0.5076, 0.8455], ["O", "4e", 0.1622, 0.7396, 0.7878], ["O", "4e", 0.3001, 0.5939, 0.0671], ["O", "4e", 0.3653, 0.2293, 0.888], ["O", "4e", 0.3839, 0.5558, 0.3781], ["O", "4e", 0.4829, 0.0946, 0.7129], ["H", "4e", 0.0369, 0.2443, 0.6269], ["H", "4e", 0.2511, 0.5628, 0.9888], ["H", "4e", 0.2716, 0.1956, 0.6252], ["H", "4e", 0.3064, 0.6306, 0.3473], ["H", "4e", 0.3673, 0.5247, 0.1143], ["H", "4e", 0.4006, 0.188, 0.8236], ["H", "4e", 0.4005, 0.5098, 0.312], ["H", "4e", 0.484, 0.2096, 0.4106]], "relaxed_in": "r²SCAN", "starting_structure": "a calculated one from the Materials Project"}, "values": {"sites": {"Na1": {"Vzz_1e21_V_per_m2": 0.91, "asymmetry": 0.52, "Vzz_axis": "at 26° to its shortest bond (to O)", "isotope": "23Na", "quadrupole_coupling_size_MHz": 2.3, "highest_NQR_line_MHz": 1.2}, "Na2": {"Vzz_1e21_V_per_m2": 0.45, "asymmetry": 0.69, "Vzz_axis": "towards a neighbouring O", "isotope": "23Na", "quadrupole_coupling_size_MHz": 1.13, "highest_NQR_line_MHz": 0.61}, "Cr": {"Vzz_1e21_V_per_m2": -1.19, "asymmetry": 0.1, "isotope": "53Cr", "quadrupole_coupling_size_MHz": 4.31, "highest_NQR_line_MHz": 2.16}, "O1": {"Vzz_1e21_V_per_m2": 3.01, "asymmetry": 0.36, "isotope": "17O", "quadrupole_coupling_size_MHz": 1.86, "highest_NQR_line_MHz": 0.546}, "O2": {"Vzz_1e21_V_per_m2": -13.7, "asymmetry": 0.82, "isotope": "17O", "quadrupole_coupling_size_MHz": 8.51, "highest_NQR_line_MHz": 2.32}, "O3": {"Vzz_1e21_V_per_m2": 2.98, "asymmetry": 0.37, "isotope": "17O", "quadrupole_coupling_size_MHz": 1.85, "highest_NQR_line_MHz": 0.54}, "O4": {"Vzz_1e21_V_per_m2": 3.86, "asymmetry": 0.6, "isotope": "17O", "quadrupole_coupling_size_MHz": 2.39, "highest_NQR_line_MHz": 0.676}, "O5": {"Vzz_1e21_V_per_m2": -13.2, "asymmetry": 0.82, "isotope": "17O", "quadrupole_coupling_size_MHz": 8.17, "highest_NQR_line_MHz": 2.22}, "O6": {"Vzz_1e21_V_per_m2": -14.0, "asymmetry": 0.8, "isotope": "17O", "quadrupole_coupling_size_MHz": 8.64, "highest_NQR_line_MHz": 2.36}, "O7": {"Vzz_1e21_V_per_m2": -13.7, "asymmetry": 0.83, "isotope": "17O", "quadrupole_coupling_size_MHz": 8.48, "highest_NQR_line_MHz": 2.3}, "O8": {"Vzz_1e21_V_per_m2": 3.75, "asymmetry": 0.28, "isotope": "17O", "quadrupole_coupling_size_MHz": 2.32, "highest_NQR_line_MHz": 0.685}, "H1": {"Vzz_1e21_V_per_m2": 3.55, "asymmetry": 0.13, "isotope": "2H", "quadrupole_coupling_size_MHz": 0.246, "highest_NQR_line_MHz": 0.192}, "H2": {"Vzz_1e21_V_per_m2": 3.47, "asymmetry": 0.12, "isotope": "2H", "quadrupole_coupling_size_MHz": 0.24, "highest_NQR_line_MHz": 0.187}, "H3": {"Vzz_1e21_V_per_m2": 3.64, "asymmetry": 0.12, "isotope": "2H", "quadrupole_coupling_size_MHz": 0.252, "highest_NQR_line_MHz": 0.197}, "H4": {"Vzz_1e21_V_per_m2": 3.54, "asymmetry": 0.13, "isotope": "2H", "quadrupole_coupling_size_MHz": 0.245, "highest_NQR_line_MHz": 0.191}, "H5": {"Vzz_1e21_V_per_m2": 3.5, "asymmetry": 0.13, "isotope": "2H", "quadrupole_coupling_size_MHz": 0.242, "highest_NQR_line_MHz": 0.189}, "H6": {"Vzz_1e21_V_per_m2": 3.75, "asymmetry": 0.12, "isotope": "2H", "quadrupole_coupling_size_MHz": 0.259, "highest_NQR_line_MHz": 0.202}, "H7": {"Vzz_1e21_V_per_m2": 3.68, "asymmetry": 0.12, "isotope": "2H", "quadrupole_coupling_size_MHz": 0.254, "highest_NQR_line_MHz": 0.199}, "H8": {"Vzz_1e21_V_per_m2": 3.43, "asymmetry": 0.14, "isotope": "2H", "quadrupole_coupling_size_MHz": 0.237, "highest_NQR_line_MHz": 0.186}}}, "ground_state": {"method": "r²SCAN", "program": "dft", "energy_above_hull_meV_per_atom": 0, "magnetic_order": "none"}, "notes_on_the_results": {"notes": ["Where the asymmetry is near 1, Vzz's sign and axis say little."]}, "run_times": {"this_property": ["r²SCAN single point with electric field gradients (76 atoms, 54 k-points): 45 s on 16 vCPUs (Intel Xeon)."]}}